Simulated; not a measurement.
{"formula": "Ag3FeBr2F6", "space_group": "C2", "property": "Bader charges", "method": {"name": "r²SCAN+U (U = 2.5 eV on Fe), with Bader's analysis of the density", "program": "our DFT code", "known_error": "In our tests on over 100 crystals, our DFT code's and VASP's mean charges of an element differed by 0.01 e in the median, and by about 0.3 e at most, in perchlorates, where our DFT code's match a calculation with all the electrons."}, "notes": ["Sites are numbered by element in the order of the structure's list, and are given only where an element's atoms differ by 0.05 e or more.", "A Bader charge is not an oxidation state: in a salt it's usually smaller, and in an alloy it also counts how the atoms share the space.", "Our own script averages the atoms' charges, and gives any maximum of the density on a bond between two like atoms of a non-metal or metalloid to those atoms.", "Electrons between the atoms, as in an electride, count as an atom's unless the density has a maximum there.", "The remaining notes are on the crystal's structure and ground state.", "r²SCAN+U can choose the wrong magnetic order, or give one to a crystal that really has none."], "caution": "The crystal's structure or ground state is in some doubt; see the notes after the results.", "structure": {"cell": {"a": 12.791, "b": 6.238, "c": 5.196, "beta": 90.55}, "sites": [["Ag", "2a", 0, 0, 0], ["Ag", "4c", 0.2193, 0.2036, 0.4229], ["Fe", "2b", 0, 0.5146, 0.5], ["Br", "4c", 0.1931, 0.9993, 0.8578], ["F", "4c", 0.0493, 0.2795, 0.2756], ["F", "4c", 0.0493, 0.7292, 0.2737], ["F", "4c", 0.1393, 0.4954, 0.6527]], "relaxed_in": "r²SCAN+U (U = 2.5 eV on Fe)", "starting_structure": "a calculated one from the Alexandria database"}, "values": {"mean_charges_e": {"Ag": 0.9, "Fe": 2.14, "Br": -0.25, "F": -0.72}, "charges_of_unlike_sites_e": {"Ag1": 1.01, "Ag2": 0.84}, "mean_basin_volumes_Å3": {"Ag": 17.6, "Fe": 7.3, "Br": 29.0, "F": 14.9}}, "ground_state": {"method": "r²SCAN+U", "program": "our DFT code", "energy_above_hull_meV_per_atom": 58, "magnetic_order": "ferrimagnetic"}, "notes_on_the_results": {"notes": ["The remaining notes are on the crystal's structure and ground state.", "The crystal's relaxation moved far from the starting structure.", "The crystal's relaxation began in space group C2/m with 12 atoms in the primitive cell, and didn't keep that symmetry.", "The crystal comes out as a metal with its U, which suits insulators: a U favours moments, and an order of charges or orbitals that would open a gap can be missed."]}, "run_times": {"this_property": ["Our DFT code, r²SCAN+U single point with Bader charges (12 atoms, 432 k-points, spin-polarised): 2.6 min on 16 vCPUs (Intel Xeon)."]}}